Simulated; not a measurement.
{"formula": "C6H10BaNiO11", "space_group": "Cc", "property": "magnetic ordering temperature, exchange couplings and magnons", "method": {"name": "r²SCAN+U+rVV10 (U = 2.4 eV on Ni) fit to collinear orders' energies, with a classical Monte Carlo", "program": "The DFT code and UppASD 6.0.2", "known_error": "On oxides and fluorides with a U it was mostly too low, and came within a quarter of the measured ordering temperature for 7 of 9 in our first test but only 1 of 11 in a second, where it gave 0.1 to 2 times the measured one, and it was far too high for a ferromagnetic iodide."}, "notes": ["These values belong to the calculated collinear order, which may well not be the real one, and another order would have others.", "The couplings are from the energies of collinear orders, with the relaxed crystal held. 15 runs were made, in cells of up to 116 atoms. The k-meshes have 8 to 16 points.", "The model leaves out anisotropy, which can hold a collinear order against a small gain.", "The Curie–Weiss temperature is much rougher than an ordering temperature, and can have the wrong sign where couplings compete.", "A coupling's neighbours are the number of such pairs that an atom of its first site has, on average.", "With the same couplings, quantum spins S would have mean-field and Curie–Weiss temperatures (S + 1)/S times as large as these classical ones.", "With a U the couplings and magnons may still be too strong. Classical spins order too low, which can hide that in the temperature.", "The remaining notes are on the crystal's structure and ground state.", "In our tests on oxides of divalent Mn or Ni, the gap in r²SCAN with a U was mostly too narrow, by up to 1.8 eV.", "r²SCAN+U+rVV10 can choose the wrong magnetic order, or give one to a crystal that really has none."], "caution": "Some of these results are doubtful; see the notes after them.", "structure": {"cell": {"a": 11.979, "b": 13.852, "c": 7.086, "beta": 90.87}, "sites": [["Ba", "4a", 0.0009, 0.0872, 0.0023], ["Ni", "4a", 0.2395, 0.2536, 0.1347], ["H", "4a", 0.048, 0.3238, 0.211], ["H", "4a", 0.0678, 0.1557, 0.6008], ["H", "4a", 0.1187, 0.4316, 0.9056], ["H", "4a", 0.1226, 0.325, 0.392], ["H", "4a", 0.1584, 0.4442, 0.6654], ["H", "4a", 0.296, 0.1011, 0.9543], ["H", "4a", 0.3685, 0.0587, 0.5537], ["H", "4a", 0.3705, 0.1835, 0.8757], ["H", "4a", 0.4057, 0.0885, 0.3197], ["H", "4a", 0.445, 0.3803, 0.0756], ["C", "4a", 0.1385, 0.2972, 0.7628], ["C", "4a", 0.1705, 0.4021, 0.7935], ["C", "4a", 0.2326, 0.0744, 0.3555], ["C", "4a", 0.2907, 0.4109, 0.8629], ["C", "4a", 0.3472, 0.1045, 0.4334], ["C", "4a", 0.3657, 0.2097, 0.4832], ["O", "4a", 0.0201, 0.0985, 0.6201], ["O", "4a", 0.1201, 0.2686, 0.5981], ["O", "4a", 0.1219, 0.3434, 0.2568], ["O", "4a", 0.1324, 0.2419, 0.9058], ["O", "4a", 0.1745, 0.1334, 0.2585], ["O", "4a", 0.2027, 0.0103, 0.8886], ["O", "4a", 0.32, 0.3595, 0.0027], ["O", "4a", 0.3446, 0.1553, 0.9936], ["O", "4a", 0.3413, 0.2742, 0.3631], ["O", "4a", 0.3554, 0.4679, 0.7822], ["O", "4a", 0.4112, 0.2303, 0.6401]], "relaxed_in": "r²SCAN+U+rVV10 (U = 2.4 eV on Ni)", "starting_structure": "a measured one from the Crystallography Open Database"}, "values": {"curie_temperature_K": null, "mean_field_temperature_K": null, "curie_weiss_temperature_K": -0.22, "model_keeps_the_order": false, "magnon_bandwidth_meV": null, "mean_spins_with_what_they_induce_μB": {"Ni": 2.0}, "chief_couplings": [{"pair": "Ni–Ni", "distance_Å": 6.91, "neighbours": 2, "J_meV": 0.0}, {"pair": "Ni–Ni", "distance_Å": 7.01, "neighbours": 2, "J_meV": -0.02}, {"pair": "Ni–Ni", "distance_Å": 7.09, "neighbours": 2, "J_meV": 0.0}, {"pair": "Ni–Ni", "distance_Å": 7.69, "neighbours": 2, "J_meV": 0.0}, {"pair": "Ni–Ni", "distance_Å": 7.87, "neighbours": 2, "J_meV": -0.01}, {"pair": "Ni–Ni", "distance_Å": 9.16, "neighbours": 4, "J_meV": 0.0}]}, "ground_state": {"method": "r²SCAN+U+rVV10", "program": "dft", "energy_above_hull_meV_per_atom": 70, "magnetic_order": "ferromagnetic", "kind_of_order_is_decided_in_this_method": false}, "notes_on_the_results": {"notes": ["They are fitted to E = −Σ J e·e over pairs of unit vectors, so a positive J favours parallel spins. There are 7 couplings, out to 9.2 Å, which take in those of longer bonds. The fit misses the energies by 0.00 meV per spin, where those energies span 0.05 meV per spin. One of the orders lies 0.05 meV per spin below the calculated order.", "All of one atom's couplings add up to: Ni −0.06 meV.", "Cooled in UppASD, the model ends in a spiral with a period of about 11 Å, 0.05 meV per spin below this order. In that state the Ni–Ni pairs at 7.01 Å that are parallel in this order have a mean cosine of −1.00, and the Ni–Ni pairs at 7.09 Å that are parallel in this order have a mean cosine of −0.81.", "In a classical Monte Carlo (UppASD) the cooled state orders at 0.08 K, against 0.19 K in mean field. Since that state isn't the collinear order that was calculated, neither of its temperatures is given as a value.", "The remaining notes are on the crystal's structure and ground state.", "The magnetic order is undecided, since the lowest states are too close to rank with confidence."]}, "run_times": {"this_property": ["r²SCAN+U+rVV10 single point, 15 runs (spin-polarised): from 24 s to 54 s (both of those: 116 atoms, 8 k-points) on 16 vCPUs (AMD EPYC), summing to 9.5 min.", "UppASD, classical Heisenberg Monte Carlo temperature scan with the model's ground state (2 spins and 14 couplings per cell, supercells of some thousands of spins): 45 s on 16 vCPUs (AMD EPYC).", "Together these used 2.7 vCPU-hours."]}}